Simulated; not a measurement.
{"formula": "KSmP2S7", "space_group": "P2_1/c", "property": "band gap", "method": {"name": "HSE06, without phonons or spin–orbit coupling", "program": "our DFT code", "known_error": "In our tests on six semiconductors with 4f electrons in the core, HSE06's gap was narrower than the measured one, mostly an edge of absorption, by 0.35 eV on average and by up to 0.6."}, "notes": ["HSE06's band edges were sought on its k-mesh, at points where the ground state's bands lie at or near their edges, and where its own levels pointed to a narrower gap. So a place that symmetry doesn't fix is usually taken from those bands, and is only rough.", "Real 4f levels can lie within the gap, and absorb light below it.", "Coordinates of k are in the reciprocal axes of the conventional cell.", "The remaining notes are on the crystal's structure and ground state.", "Sm is calculated as trivalent, with its 4f electrons held in the core, so their moment and levels are left out. Its PAW file is pslibrary's, regenerated with an added f projector that was set by agreement with VASP.", "Sm's empty 4f level may really lie below the conduction band, and narrow the gap."], "structure": {"cell": {"a": 9.716, "b": 12.418, "c": 9.049, "beta": 90.19}, "sites": [["K", "4e", 0.1058, 0.192, 0.1301], ["Sm", "4e", 0.3581, 0.6427, 0.6075], ["P", "4e", 0.2248, 0.6031, 0.9776], ["P", "4e", 0.3162, 0.0353, 0.8025], ["S", "4e", 0.1286, 0.7083, 0.1117], ["S", "4e", 0.1317, 0.5562, 0.7904], ["S", "4e", 0.1668, 0.5264, 0.4307], ["S", "4e", 0.2522, 0.0509, 0.5788], ["S", "4e", 0.3507, 0.1921, 0.8531], ["S", "4e", 0.409, 0.6707, 0.9257], ["S", "4e", 0.4871, 0.5576, 0.3212]], "relaxed_in": "r²SCAN", "starting_structure": "a measured one from the Crystallography Open Database"}, "values": {"band_gap_eV": 3.75, "gap_type": "indirect, but nearly direct", "valence_top_at": "zone-boundary point k = (0, 0.5, 0)", "conduction_bottom_at": "Γ", "least_direct_gap_eV": 3.76, "least_direct_gap_at": "near k = (0.02, 0.26, 0.11)"}, "ground_state": {"method": "r²SCAN", "program": "our DFT code", "energy_above_hull_meV_per_atom": 0, "band_gap_eV": 3.05, "magnetic_order_without_4f_moments": "none"}, "notes_on_the_results": {"notes": ["At their nearest, the two edges' k-points lie 0.25 Å⁻¹ apart."]}, "run_times": {"this_property": ["Our DFT code, HSE06 single point with band energies (44 atoms, 4 k-points, bands at 5 k-points): 6.2 min on 32 vCPUs (AMD EPYC)."]}}